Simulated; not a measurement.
{"title": "Diffusion of Rh through Hf, by vacancies", "series": ["Guests in Hf, on the host's site", "Rh in elemental metals, on the host's site"], "method": "Plane-wave PAW DFT in our DFT code, in a neutral periodic cell of the ideal crystal, of fixed size, at 0 K, with no zero-point energy or spin–orbit coupling. The learned potential PET-MAD-S 1.6 proposed starting structures, and gives none of the values. r²SCAN relaxed them with quicker settings: a 2×2×2 k-mesh, a smearing of 0.2 eV, coarser grids, larger cores for a host's late metals, and plane waves that fade out around 390 eV. r²SCAN's energies are single points at those structures, on a 5×5×5 mesh (interpolated from a coarser one) with that cutoff at 450 eV and a search for lower electronic and magnetic states, and are extrapolated from a smearing of 0.1 eV to none. PBEsol, RPBE and optB86b-vdW gave single points on the coarse mesh, with spin only where r²SCAN has moments and with those structures stretched to each one's own lattice, and take r²SCAN's correction for the mesh.", "search": "The potential found 7 forms and tried 39 paths between them. r²SCAN then made 10 relaxations, screened the saddles that could matter by single points, and made 13 climbing-image elastic bands, from bent starts. No saddle's vibrations were calculated. The search allows one vacancy, within 5.7 Å of the guest, and at most one host atom on a wrong site, so it leaves out clusters of vacancies. This is diffusion through the perfect lattice, while in a real film grain boundaries are often much faster.", "definitions": "The migration barrier is the highest saddle of the lowest path found on which the guest can travel without end, over the defect's lowest form. The pair has to travel as a whole, so the vacancy must also get round the guest, or leave it and come back. A binding energy is positive where the two attract. The activation energies are the highest saddle over the lone guest on its site, with and without the cost of making the vacancy, and hold at low temperature while few guests are paired. But where a vacancy costs less than the binding energy, most guests on these sites are paired in equilibrium, so the one with equilibrium vacancies counts from the pair, and equals the migration barrier. Clusters aren't allowed for. A guest that prefers another sort of site has to pay that difference too. A removed host atom joins the host. A relaxation volume is by how much the defect would swell the crystal at a fixed shape (which the bulk modulus also assumes), and directions are on the conventional cell's three axes.", "known_errors": "Against measurements, the main method's activation energies were 7% off on average (0.23 eV, and at worst 32% too low, for Pt in Pt) for self-diffusion in 9 metals, and 6% off on average (0.22 eV, and at worst 17% too high, for Al in Zr) for 14 solutes in Ni, W, Ti and Zr. Differences between guests in one host were off by 0.28 eV, which is 74% of their mean size, and 10 of the 11 over 0.3 eV had the right sign. That misses our mark for the differences. The barrier wasn't checked apart from the other terms. In tests, a final mesh 1.6 times as dense moved 9 barriers by 0.01 eV on average (0.4% of their size, and 0.03 eV at most), and 21 vacancies' formation energies by 0.03 eV on average (1.4% of their size, and 0.13 eV at most). Cells of twice the size moved 14 barriers by 0.09 eV on average (3.0% of their size, and 0.39 eV at most), and 12 vacancies' formation energies by 0.07 eV on average (2.3% of their size, and 0.29 eV at most). VASP in our DFT code's place moved 7 barriers by 0.01 eV on average (0.3% of their size, and 0.02 eV at most), and 4 vacancies' formation energies by 0.01 eV on average (0.3% of their size, and 0.02 eV at most). The search can miss a lower path or form. Of 53 routes that a test searched again, twice as hard and with other potentials, 4 ended with a saddle or a resting form over 0.1 eV lower, and 2 with one that much higher, by up to 23% of the barrier. Binding energies are less sure in proportion. The denser mesh moved 7 of them by 0.03 eV on average (9% of their size, and 0.06 eV at most), and the larger cells moved 10 by 0.04 eV (10%, and 0.14 eV at most).", "host": {"name": "Hf", "structure": "hexagonal close-packed", "space_group": "P6_3/mmc (194)", "r²SCAN lattice constants, Å": [3.199, 3.199, 5.047], "r²SCAN bulk modulus, GPa": 110, "supercell": "96 sites, at least 12.79 Å from their images"}, "values": {"migration barrier, eV": {"r²SCAN": 0.79, "PBEsol": 0.78, "RPBE": 0.69, "optB86b-vdW": 0.73}, "vacancy's formation energy, eV": {"r²SCAN": 2.52, "PBEsol": 2.35, "RPBE": 2.24, "optB86b-vdW": 2.32}, "activation energy with equilibrium vacancies, eV": {"r²SCAN": 3.18, "PBEsol": 3.02, "RPBE": 2.81, "optB86b-vdW": 2.94}, "binding energy of the lowest pair, eV": {"r²SCAN": 0.14, "PBEsol": 0.11, "RPBE": 0.13, "optB86b-vdW": 0.11}, "activation energy at a fixed concentration of vacancies, eV": {"r²SCAN": 0.65, "PBEsol": 0.66, "RPBE": 0.56, "optB86b-vdW": 0.62}, "r²SCAN binding energy of a pair 5.5 Å apart, partly with the quicker settings, eV": -0.04, "the path's highest hop that moves the guest": {"in which": "the guest moves 3.2 Å", "its top over the lowest pair, eV": {"r²SCAN": 0.79, "PBEsol": 0.78, "RPBE": 0.69, "optB86b-vdW": 0.74}}, "directions": "That barrier is for travel within the (0 0 1) plane or any equivalent. A vacancy that goes further than 5.7 Å from the guest wasn't tried, and might open more directions at that barrier.", "migration barrier in all three dimensions (an upper bound), eV": {"r²SCAN": 0.85, "PBEsol": 0.78, "RPBE": 0.73, "optB86b-vdW": 0.73}, "agreement": "r²SCAN, PBEsol, RPBE and optB86b-vdW put the migration barrier from 0.69 to 0.79 eV, a spread of 13% of r²SCAN's value."}, "rates": {"about": "Each is log₁₀ of a rate in s⁻¹, as ν exp(−E/kT) with that functional's energy. ν is 1.7 THz, the frequency in a sine-shaped well of the limiting hop's r²SCAN height, length and mass. That leaves out the entropy and the number of equivalent hops, which can add two or more decades, and an error of 0.1 eV is 0.75 decades at 400 °C.", "one pair's passages over the highest saddle": {"100 °C": {"r²SCAN": 1.5, "PBEsol": 1.7, "RPBE": 2.9, "optB86b-vdW": 2.3}, "400 °C": {"r²SCAN": 6.3, "PBEsol": 6.4, "RPBE": 7.1, "optB86b-vdW": 6.7}, "800 °C": {"r²SCAN": 8.5, "PBEsol": 8.6, "RPBE": 9.0, "optB86b-vdW": 8.8}}, "one guest atom's, with equilibrium vacancies": {"100 °C": {"r²SCAN": -30.6, "PBEsol": -28.5, "RPBE": -25.7, "optB86b-vdW": -27.5}, "400 °C": {"r²SCAN": -11.5, "PBEsol": -10.4, "RPBE": -8.8, "optB86b-vdW": -9.8}, "800 °C": {"r²SCAN": -2.7, "PBEsol": -1.9, "RPBE": -0.9, "optB86b-vdW": -1.6}}}, "the lowest form, in r²SCAN": {"form": "The guest lies off the sites, 0.74 Å from the nearest. Empty sites: Hf (0.7 Å from the guest), Hf (3.9 Å from the guest).", "guest's nearest atoms' distances, Å": {"Hf": [2.62, 2.63, 2.95, 2.95, 3.01, 3.01, 3.16, 3.24]}, "guest's moment, μB": 0.0, "relaxation volume, Å³": -15.4, "atoms around the guest (x y z from it, Å)": "Hf -2.59 -0.34 0.00; Hf -1.00 2.43 0.00; Hf -0.91 -1.29 2.49; Hf -0.91 -1.29 -2.49; Hf 0.67 1.47 -2.54; Hf 0.67 1.48 2.54; Hf 2.23 2.25 0.00; Hf -0.86 -3.12 0.00; Hf 2.18 -1.21 2.40; Hf 2.18 -1.21 -2.40"}, "the highest saddle, in r²SCAN": {"on a hop in which": "the guest moves 3.2 Å", "guest's nearest atoms' distances, Å": {"Hf": [2.5, 2.62, 2.9, 2.9, 3.16, 3.18]}, "guest's moment, μB": 0.0, "relaxation volume, Å³": -14.3, "atoms around the guest (x y z from it, Å)": "Hf 0.00 2.45 -0.49; Hf 0.00 -1.42 2.20; Hf -1.59 1.32 2.04; Hf 1.59 1.32 2.04; Hf 0.00 -3.14 -0.38; Hf 0.00 -1.36 -2.87; Hf -1.61 1.41 -2.95; Hf 1.61 1.41 -2.95"}, "path": {"about": "Energies here are r²SCAN's with the quicker settings, over form A, which is the lowest with the final ones. These hops can be repeated without end, and each round advances the guest by 3.2 Å along [1 0 0] on average.", "forms": {"A": {"energy, eV": 0.0, "form": "The guest lies off the sites, 0.74 Å from the nearest. Empty sites: Hf (0.7 Å from the guest), Hf (3.9 Å from the guest)."}, "B": {"energy, eV": 0.0, "form": "The guest is on a site of Hf, 0.65 Å from its centre. Empty site: Hf (3.4 Å from the guest)."}, "C": {"energy, eV": 0.13, "form": "The guest is on a site of Hf, 0.61 Å from its centre. Empty site: Hf (3.3 Å from the guest)."}, "D": {"energy, eV": 0.18, "form": "The guest is on a site of Hf, 0.12 Å from its centre. Empty site: Hf (3.1 Å from the guest)."}}, "hops": [{"from": "B", "to": "A", "in which": "an atom of Hf moves 2.89 Å", "top, eV": 0.29}, {"from": "A", "to": "C", "in which": "the guest moves 1.15 Å", "top, eV": 0.19}, {"from": "C", "to": "D", "in which": "the guest moves 3.2 Å", "top, eV": 0.8}, {"from": "D", "to": "C", "in which": "the guest moves 0.72 Å", "top, eV": 0.19}, {"from": "C", "to": "A", "in which": "the guest moves 1.15 Å", "top, eV": 0.19}, {"from": "A", "to": "B", "in which": "an atom of Hf moves 2.89 Å", "top, eV": 0.29}, {"from": "B", "to": "B", "in which": "an atom of Hf moves 2.9 Å and the guest moves 1.1 Å", "top, eV": 0.46}]}, "run_times": ["r²SCAN relaxation of the perfect supercell, in our DFT code (96 atoms): 105 s on 16 vCPUs (AMD EPYC).", "r²SCAN single points at the full cutoff, on the fine mesh with a search for lower electronic states, and on the coarse mesh, in our DFT code, 2 runs (95 to 96 atoms): 726 to 1,022 s each on 32 vCPUs (AMD EPYC).", "single points in PBEsol, RPBE, optB86b-vdW, in our DFT code, 2 runs (95 to 96 atoms): 351 to 683 s each on 8 vCPUs (AMD EPYC).", "relaxations of a reference crystal or molecule in each functional, in our DFT code, 4 runs (1 to 2 atoms): 6 to 24 s each on 8 vCPUs (AMD EPYC).", "a search for forms and paths with the learned potential PET-MAD-S 1.6, which only proposes structures (95 atoms): 323 s on 8 vCPUs (AMD EPYC).", "a stretch of the search for the lowest path, which is many r²SCAN relaxations and elastic bands, in our DFT code (95 atoms): 348 s on one H100.", "r²SCAN single points at the full cutoff, on the fine mesh with a search for lower electronic states, and on the coarse mesh, in our DFT code, 6 runs (95 to 96 atoms): 58 to 69 s each on one H100.", "single points in PBEsol, RPBE, optB86b-vdW, in our DFT code, 2 runs (95 to 96 atoms): 18 to 51 s each on one H100.", "a search for single sites' forms with the learned potential PET-MAD-S 1.6, which only proposes structures, 2 runs (95 to 96 atoms): 68 to 109 s each on 4 vCPUs (AMD EPYC).", "r²SCAN relaxations of one site, in our DFT code, 2 runs (95 to 96 atoms): 364 to 804 s each on 8 vCPUs (AMD EPYC, AMD EPYC 9755)."]}